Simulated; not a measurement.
{"material": "amorphous SiO₂/largely crystalline HfO₂ with an oxide layer of 75% Sc and 25% V", "family": "dipole layers between amorphous silica and largely crystalline hafnia", "design": {"dopant": "V", "codopant": "Sc", "share": 75}, "added_cations_1e14_per_cm2": {"Sc": 5.44, "V": 1.81}, "method": "Learned potentials made this structure. NEP89 quenched the two films, and PET-MAD relaxed them, and then, with every mass set to 25 u, melted the middle of the stack at 5000 K, held it at 3200 K for 4.5 ps, cooled it to 1400 K in 9 ps and then to 100 K, and relaxed it. r²SCAN at 500 eV (PAW, Γ point, dipole correction) then relaxed it for up to 12 steps, towards 0.12 eV/Å. Atoms tagged 0 stayed where the potentials put them, and those tagged 2 moved as one body. The undoped stacks' and crystalline oxides' values were calculated beforehand in the DFT code, with the same PAW files. A threshold shift is the vacuum step of a blank, which is the same stack with a layer of HfO₂, less this stack's.", "check_against_measurements": "This method missed its check: for six elements, differences between mean shifts were 0.32 V off, where 0.25 was allowed and predicting no change gives 0.44. That supports a large change's direction, and not its size. The other quantities are unchecked. Measured with Sc alone, in other stacks: −0.05 V for a whole film of its oxide, with fixed charge taken out (Adachi et al., ECS Transactions 11(4), 157, 2007). No measured shift was compared for V.", "limits": "There is no silicon channel, gate metal or fixed charge, and the layer was put at the interface by hand. The potentials have no explicit long-range electrostatics. PET-MAD's energies favour large dipoles more than r²SCAN's do, so it probably exaggerates differences between layers. The slab's free faces can set its gap. The melt's height is fixed by an assumed volume for each oxide, which the added thickness mostly repeats.", "note": "This is one small glass. Its step scatters from glass to glass by 0.6 to 1.2 V, depending on the layer, so only the mean of many is a prediction. A state's shares are as the DFT code divides it among the atoms, and another division would give other shares.", "zero_of_the_shifts": "The blank only adds HfO₂ to HfO₂, which should shift nothing, yet its vacuum step lies 0.26 ± 0.05 V from that of the stack with no layer, for an unknown cause. So the zero of these shifts is unsure by about that much, and those from the blank were mostly more negative than the measured ones. This layer's mean shift is negative from the blank and positive from the stack with no layer, so the calculation doesn't show which way it moves a threshold.", "threshold_shift_of_all_cells_V": {"mean": -0.195, "standard_error": 0.083, "cells": 126, "mean_from_the_stack_with_no_layer": 0.074}, "r2SCAN": {"vacuum_step_hafnia_less_silica_eV": -2.096, "slab_gap_eV": 2.134, "highest_filled_state_shares": {"O": 0.95, "Si": 0.02, "Hf": 0.01, "Sc": 0.03, "V": 0.0}, "lowest_empty_state_shares": {"O": 0.26, "Si": 0.0, "Hf": 0.03, "Sc": 0.01, "V": 0.7}, "threshold_shift_V": 0.415, "largest_force_left_eV_per_angstrom": 0.1, "dopants": {"Sc": {"effective_coordination_number": 4.79, "oxygen_bond_angstrom": 2.075, "share_of_its_oxygens_on_Si": 0.46, "share_of_its_oxygens_on_Hf": 0.42}, "V": {"effective_coordination_number": 3.86, "oxygen_bond_angstrom": 1.725, "share_of_its_oxygens_on_Si": 0.12, "share_of_its_oxygens_on_Hf": 0.5}}, "Si_O_Si_bridges": 41, "oxygens_on_one_Si": 14, "O_O_bonds": 0}, "structure_from_the_learned_potentials": {"cell_angstrom": [10.5, 10.5, 29.0], "elements": "O O Si O O Si O Si Si O O O Si O O O O O O O O O O Si O O O O O Si Si O Si Si O O O O Si O O O O Si Si O Si Si Si O O Si Si O Si O O O Si O O O Si O Si O O Si O O O Si O O Hf O O O Hf O Hf O O O O O O Hf O O Hf O O O O O Hf O Hf O Hf O Hf O Hf Hf O Hf Hf Hf O Hf O O Hf O O Hf O Hf O Hf O O O O O O O O Hf Hf O Hf O O O O Hf O Hf O O O O O Sc V Sc O O O Sc O O O Sc O O O O Sc V Sc O O", "tags": "1011100100000111101111000110011001011110001000101000001011010010000110101212212112111221121111211222112222122221212121221122122111121112222112121111111111111111111111", "positions_angstrom": [[6.843, 7.706, 11.548], [4.267, 9.809, 8.79], [2.704, 9.02, 11.535], [8.511, 3.632, 11.423], [0.302, 9.701, 14.742], [1.011, 0.326, 6.743], [6.202, 9.382, 6.87], [0.553, 8.378, 13.88], [4.406, 6.244, 7.211], [1.91, 1.123, 5.641], [3.037, 5.492, 7.602], [6.726, 3.792, 5.182], [10.164, 8.204, 6.63], [1.018, 6.334, 10.031], [0.507, 4.408, 16.315], [4.262, 8.677, 11.897], [7.89, 1.023, 15.467], [7.624, 4.59, 7.6], [2.386, 8.399, 10.023], [9.756, 8.116, 12.978], [1.826, 8.593, 12.812], [2.654, 0.058, 10.83], [8.337, 10.475, 7.86], [10.288, 6.881, 9.171], [7.386, 8.302, 8.908], [1.885, 3.967, 9.36], [8.524, 9.652, 10.821], [5.408, 3.419, 7.464], [9.9, 5.67, 8.165], [5.416, 7.754, 12.505], [7.735, 6.06, 16.673], [10.489, 1.35, 7.448], [3.357, 1.663, 6.168], [1.558, 4.94, 10.624], [8.288, 2.269, 6.528], [0.475, 4.315, 11.645], [2.874, 5.268, 11.497], [2.978, 5.514, 14.224], [7.951, 8.219, 10.399], [9.252, 4.658, 5.678], [2.946, 2.609, 7.449], [0.332, 9.541, 6.017], [9.129, 6.232, 17.585], [2.288, 4.052, 7.777], [7.985, 3.82, 6.21], [8.599, 2.178, 9.164], [7.708, 2.681, 10.428], [4.647, 9.438, 7.249], [2.726, 9.852, 9.314], [0.233, 6.815, 5.995], [1.908, 10.267, 7.967], [6.268, 4.406, 8.453], [8.918, 1.454, 7.766], [4.84, 5.424, 5.846], [9.588, 4.173, 12.466], [10.433, 8.205, 8.244], [4.999, 6.197, 12.621], [6.5, 3.641, 9.852], [7.622, 9.087, 7.523], [9.111, 7.102, 10.286], [4.16, 0.255, 6.396], [5.475, 5.844, 8.42], [8.327, 0.294, 11.971], [4.175, 7.852, 7.002], [10.364, 5.351, 6.633], [8.543, 8.26, 6.47], [1.026, 4.237, 6.776], [3.747, 5.173, 12.853], [8.084, 6.94, 15.373], [4.233, 2.712, 5.252], [7.27, 1.376, 11.283], [5.255, 3.833, 5.867], [0.832, 2.719, 18.337], [6.78, 0.857, 23.758], [7.284, 2.714, 19.63], [6.783, 4.356, 23.768], [1.529, 0.855, 23.758], [8.242, 0.88, 19.707], [2.824, 9.597, 23.389], [5.524, 3.184, 15.307], [4.501, 7.927, 18.233], [9.55, 2.605, 21.999], [8.807, 9.575, 18.071], [1.116, 6.348, 18.076], [3.089, 0.768, 20.237], [9.221, 7.857, 23.81], [6.828, 6.103, 21.806], [2.091, 2.391, 19.862], [3.56, 9.851, 18.172], [6.825, 9.606, 21.801], [2.204, 6.05, 19.763], [0.77, 9.598, 18.163], [8.31, 4.55, 19.577], [5.762, 7.812, 20.136], [6.829, 2.613, 21.804], [3.548, 7.476, 16.538], [10.008, 4.394, 18.36], [1.577, 6.101, 21.806], [2.827, 2.6, 23.392], [6.781, 7.858, 23.76], [6.93, 6.116, 19.745], [4.068, 6.023, 18.784], [8.076, 9.603, 23.385], [4.297, 9.599, 21.999], [0.163, 0.854, 22.285], [8.077, 2.603, 23.389], [7.998, 4.538, 16.113], [8.077, 6.104, 23.391], [2.825, 6.098, 23.394], [0.162, 7.854, 22.285], [3.97, 7.851, 23.816], [7.244, 9.515, 19.516], [3.975, 4.349, 23.818], [6.113, 2.957, 18.043], [5.411, 7.851, 22.288], [0.501, 7.891, 20.194], [4.299, 6.101, 22.006], [10.02, 7.945, 18.485], [1.528, 7.85, 23.761], [0.166, 4.354, 22.289], [3.049, 7.955, 19.782], [1.999, 9.65, 19.752], [9.221, 0.851, 23.81], [9.548, 9.605, 21.993], [6.476, 6.262, 17.667], [3.969, 0.846, 23.812], [1.579, 2.61, 21.805], [8.318, 7.69, 19.689], [3.034, 4.131, 19.889], [6.097, 9.151, 17.976], [2.287, 6.108, 16.011], [5.416, 4.353, 22.292], [0.463, 0.856, 20.086], [9.902, 0.817, 18.272], [0.21, 1.423, 16.326], [4.301, 2.603, 22.005], [1.575, 9.602, 21.802], [9.224, 4.352, 23.812], [5.41, 0.851, 22.286], [0.458, 4.571, 20.104], [1.764, 2.767, 16.473], [1.532, 4.353, 23.767], [5.806, 4.358, 20.158], [9.549, 6.104, 22.002], [4.313, 3.626, 12.909], [9.644, 1.004, 12.521], [4.419, 4.123, 18.375], [4.467, 2.475, 14.227], [7.2, 2.65, 16.376], [9.867, 3.449, 13.91], [5.697, 0.822, 19.669], [2.91, 2.196, 14.929], [8.06, 7.468, 13.417], [6.006, 8.266, 13.92], [0.722, 7.009, 14.881], [5.38, 0.76, 16.728], [9.769, 0.87, 14.523], [7.694, 10.019, 13.265], [3.387, 2.107, 18.014], [8.777, 2.65, 17.998], [5.13, 0.978, 13.798], [6.408, 10.258, 14.718], [4.613, 0.738, 18.195], [9.699, 5.217, 14.955], [8.969, 5.585, 13.079], [3.039, 4.408, 16.848]]}, "structure_after_r2SCAN": {"cell_angstrom": [10.5, 10.5, 29.0], "elements": "O O Si O O Si O Si Si O O O Si O O O O O O O O O O Si O O O O O Si Si O Si Si O O O O Si O O O O Si Si O Si Si Si O O Si Si O Si O O O Si O O O Si O Si O O Si O O O Si O O Hf O O O Hf O Hf O O O O O O Hf O O Hf O O O O O Hf O Hf O Hf O Hf O Hf Hf O Hf Hf Hf O Hf O O Hf O O Hf O Hf O Hf O O O O O O O O Hf Hf O Hf O O O O Hf O Hf O O O O O Sc V Sc O O O Sc O O O Sc O O O O Sc V Sc O O", "tags": "1011100100000111101111000110011001011110001000101000001011010010000110101212212112111221121111211222112222122221212121221122122111121112222112121111111111111111111111", "positions_angstrom": [[7.015, 7.945, 11.549], [4.267, 9.809, 8.79], [2.956, 9.333, 11.561], [8.617, 3.777, 11.343], [0.449, 10.0, 14.67], [1.011, 0.326, 6.743], [6.202, 9.382, 6.87], [0.854, 8.714, 13.826], [4.406, 6.244, 7.211], [1.91, 1.123, 5.641], [3.037, 5.492, 7.602], [6.726, 3.792, 5.182], [10.164, 8.204, 6.63], [1.096, 6.4, 9.948], [1.016, 4.781, 15.996], [4.537, 9.041, 11.838], [8.359, 1.364, 15.235], [7.624, 4.59, 7.6], [2.446, 8.564, 10.179], [10.2, 8.285, 12.807], [2.217, 9.007, 12.942], [2.795, 0.296, 10.756], [8.337, 10.475, 7.86], [10.288, 6.881, 9.171], [7.386, 8.302, 8.908], [1.906, 3.971, 9.354], [8.711, 9.762, 10.7], [5.408, 3.419, 7.464], [9.9, 5.67, 8.165], [5.611, 8.058, 12.505], [8.271, 6.534, 16.41], [10.489, 1.35, 7.448], [3.357, 1.663, 6.168], [1.679, 5.031, 10.561], [8.288, 2.269, 6.528], [0.632, 4.441, 11.634], [3.061, 5.378, 11.316], [3.159, 5.631, 13.992], [8.063, 8.34, 10.339], [9.252, 4.658, 5.678], [2.946, 2.609, 7.449], [0.332, 9.541, 6.017], [9.668, 6.651, 17.314], [2.288, 4.052, 7.777], [7.985, 3.82, 6.21], [8.599, 2.178, 9.164], [7.779, 2.762, 10.427], [4.647, 9.438, 7.249], [2.744, 9.946, 9.321], [0.233, 6.815, 5.995], [1.908, 10.267, 7.967], [6.268, 4.406, 8.453], [8.918, 1.454, 7.766], [4.84, 5.424, 5.846], [9.698, 4.333, 12.378], [10.433, 8.205, 8.244], [5.113, 6.527, 12.51], [6.528, 3.664, 9.862], [7.622, 9.087, 7.523], [9.155, 7.153, 10.302], [4.16, 0.255, 6.396], [5.475, 5.844, 8.42], [8.591, 0.406, 11.871], [4.175, 7.852, 7.002], [10.364, 5.351, 6.633], [8.543, 8.26, 6.47], [1.026, 4.237, 6.776], [3.983, 5.371, 12.636], [8.578, 7.489, 15.176], [4.233, 2.712, 5.252], [7.435, 1.465, 11.336], [5.255, 3.833, 5.867], [1.43, 3.139, 18.01], [7.476, 1.294, 23.394], [7.929, 3.153, 19.256], [7.479, 4.794, 23.404], [2.225, 1.292, 23.395], [8.879, 1.315, 19.339], [3.521, 10.035, 23.026], [6.049, 3.59, 15.02], [5.146, 8.3, 17.844], [10.246, 3.042, 21.635], [9.435, 10.007, 17.718], [1.691, 6.739, 17.736], [3.778, 1.189, 19.816], [9.918, 8.294, 23.447], [7.524, 6.541, 21.443], [2.738, 2.814, 19.495], [4.193, 10.224, 17.814], [7.521, 10.044, 21.437], [2.848, 6.46, 19.411], [1.406, 10.027, 17.808], [8.981, 4.96, 19.284], [6.43, 8.246, 19.761], [7.525, 3.05, 21.441], [4.095, 7.84, 16.201], [10.635, 4.816, 18.037], [2.273, 6.538, 21.443], [3.523, 3.038, 23.028], [7.477, 8.295, 23.396], [7.652, 6.56, 19.416], [4.653, 6.427, 18.42], [8.772, 10.041, 23.021], [4.993, 10.037, 21.635], [0.859, 1.292, 21.921], [8.774, 3.04, 23.025], [8.497, 5.038, 15.818], [8.773, 6.541, 23.028], [3.522, 6.536, 23.03], [0.858, 8.291, 21.922], [4.666, 8.288, 23.453], [7.855, 9.944, 19.102], [4.671, 4.786, 23.455], [6.733, 3.355, 17.691], [6.107, 8.288, 21.925], [1.163, 8.329, 19.822], [4.996, 6.538, 21.642], [10.651, 8.384, 18.122], [2.225, 8.288, 23.398], [0.862, 4.791, 21.925], [3.704, 8.363, 19.425], [2.653, 10.056, 19.38], [9.918, 1.288, 23.446], [10.244, 10.042, 21.629], [7.007, 6.683, 17.402], [4.666, 1.283, 23.448], [2.276, 3.048, 21.442], [8.988, 8.152, 19.361], [3.7, 4.541, 19.564], [6.773, 9.494, 17.511], [2.769, 6.492, 15.778], [6.112, 4.79, 21.929], [1.135, 1.279, 19.737], [10.526, 1.243, 17.928], [0.784, 1.831, 16.012], [4.998, 3.041, 21.641], [2.271, 10.039, 21.439], [9.921, 4.789, 23.449], [6.107, 1.288, 21.923], [1.133, 4.995, 19.761], [2.323, 3.181, 16.14], [2.228, 4.791, 23.403], [6.474, 4.81, 19.796], [10.246, 6.541, 21.639], [4.735, 3.9, 12.65], [9.925, 1.166, 12.289], [5.053, 4.553, 18.016], [5.025, 2.774, 13.972], [7.8, 3.109, 15.992], [9.994, 3.615, 13.83], [6.339, 1.187, 19.326], [3.484, 2.479, 14.677], [8.402, 7.872, 13.243], [6.228, 8.554, 13.905], [1.101, 7.371, 14.819], [5.899, 1.149, 16.455], [10.178, 1.29, 14.288], [8.091, 10.082, 13.197], [3.973, 2.536, 17.668], [9.388, 3.101, 17.638], [5.715, 1.269, 13.634], [6.846, 10.504, 14.716], [5.156, 1.166, 17.926], [10.188, 5.617, 14.689], [9.192, 5.799, 12.949], [3.557, 4.81, 16.593]]}, "run_times": ["melt and quench of 2 cells with the learned potential PET-MAD, 64 runs (166 atoms): 2,687 to 6,491 s each on 4 vCPUs (AMD EPYC, Intel Xeon).", "r²SCAN relaxation, 128 runs (166 atoms): 112 to 1,077 s each on 16 vCPUs (AMD EPYC, Intel Xeon).", "HSE06 single point, 4 runs (166 atoms): 555 to 1,062 s each on 16 vCPUs (AMD EPYC, Intel Xeon)."]}